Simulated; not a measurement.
{"material": "amorphous Ga₁₇Te₅₀S₃₃", "nominal_atomic_percent": {"Ga": 17.0, "S": 33.0, "Te": 50.0}, "how_its_cells_were_made": "A learned potential (a NEP) cooled 6 melts of about 100 atoms (starting temperature 1200 K) at 0.7 K/ps, under 0.3 GPa, and another, PET-MAD, annealed them. VASP, in r²SCAN+rVV10 without spin, then relaxed each glass's atoms and volume at 0 K. The melts were cooled under a load, which was chosen to bring six trial glasses near their measured densities. So fast a quench leaves more disorder than a real glass has, and the composition may really crystallise or unmix.", "caution": "Some of these results are doubtful; see the notes after them.", "cells": 6, "density": {"method": "The volume that VASP's r²SCAN+rVV10 gave after the learned potential's quench.", "known_error": "It was about 4% under the measured density in 32 chalcogenide glasses and films.", "g_per_cm3": 4.76}, "thermal_conductivity": {"method": "Calculated by the harmonic theory of Allen and Feldman, in r²SCAN+rVV10 without spin, by our plane-wave PAW DFT code. That relaxed each cell's atoms again at its volume, to 0.003 eV/Å, and found its force constants by perturbation theory, at 420 eV and Γ. They were interpolated to 4×4×4 wavevectors, with the long-ranged forces of the Born charges. Those forces are left out in cells 1, 2, 3, 4 and 5, where the filled and empty levels at that k-point, which may be a defect's, lie within 0.5 eV, and the levels there are smeared by 0.05 eV. A mode's diffusivity sums its couplings to the others by the heat flux, and we gave that sum's delta function a Gaussian's standard deviation of 0.38 to 0.41 meV, which is four spacings of the lower half of the modes. The modes have Bose–Einstein statistics, and the structure is frozen at every temperature. Anharmonicity, the long free paths of sound waves, any electrons' heat and a film's interfaces are left out.", "known_error": "It usually reads low, and it failed its check on changes. For about 35 chalcogenide glasses and films at room temperature, it gave a median of about 0.75 of the measured value, and 0.6 to 1.15 for eight in ten. Most bulk selenides read about 0.7, as did Ge₂Sb₂Te₅, the best-measured film, while one laboratory's films and two Te-rich glasses mostly read high. It followed the changes among bulk Ge–Ga–Se glasses, but among like tellurides it did worse than assuming none. Other temperatures are unchecked, and many such glasses soften or crystallise below 600 K.", "numerical_tests": "In tests on about ten chalcogenide cells, another k-point moved the value at 300 K by up to 4%, and the recommended 500 eV by about 1% at most. Leaving out the Born charges' forces lowered it by 2 to 6%. VASP's force constants, with our own sum, gave 7% more in one cell. Twice the atoms moved GeSe₂'s by −1 ± 3%.", "cautions": ["Some of these results are doubtful; see the notes after them."], "at_300_k_w_per_m_k": 0.151, "its_standard_error_over_the_cells": 0.003, "by_cell_at_300_k_w_per_m_k": {"1": 0.152, "2": 0.153, "3": 0.164, "4": 0.146, "5": 0.148, "6": 0.141}, "thermal_diffusivity_at_300_k_mm2_per_s": 0.117, "by_temperature_w_per_m_k": {"100 K": 0.134, "150 K": 0.143, "200 K": 0.147, "250 K": 0.149, "300 K": 0.151, "400 K": 0.152, "500 K": 0.153, "600 K": 0.153}, "notes_on_the_results": {"cautions": ["In cells 2 and 5, some interpolated modes away from Γ are imaginary, and are left out."]}}, "minimum_thermal_conductivity": {"method": "Cahill and Pohl's formula, for comparison, with the speeds of sound from Voigt's averages of VASP's r²SCAN+rVV10 elastic constants. For those a learned potential proposed how the ions follow a strain.", "known_error": "It reads high. For about 35 chalcogenides, the value at 300 K was a median 1.3 times the measured one, and 1.1 to 2.1 for eight in ten. Such cells' Young's moduli average about 14% under the measured ones, so the speeds are probably a little low.", "longitudinal_and_transverse_speeds_km_per_s": [2.57, 1.42], "at_300_k_w_per_m_k": 0.31, "at_high_temperature_w_per_m_k": 0.31}, "thermodynamics": {"method": "Our harmonic sums over the same r²SCAN+rVV10 modes of our DFT code, at constant volume.", "known_error": "They weren't checked against measurements. They leave out anharmonicity, expansion, the glass transition and the configurational entropy.", "heat_capacity_j_per_g_k": {"100 K": 0.197, "150 K": 0.233, "200 K": 0.253, "250 K": 0.264, "300 K": 0.271, "400 K": 0.279, "500 K": 0.282, "600 K": 0.284}, "vibrational_entropy_at_300_k_j_per_k_and_mole_of_atoms": 41.0, "zero_point_energy_mev_per_atom": 28.4}, "vibrations": {"method": "Our sums over the same harmonic r²SCAN+rVV10 modes and Allen–Feldman diffusivities of our DFT code, with the cells pooled. A participation ratio is 1 where all atoms share a mode's energy equally.", "known_error": "They weren't checked against measurements. In four cells of various glasses, VASP's wavenumbers agreed within about 5 cm⁻¹ (root mean square). So small a cell describes the lowest band poorly, and overstates a localised mode's participation ratio.", "columns": ["per cent of the modes", "their mean diffusivity in mm²/s", "per cent of the conductivity at 300 K", "their mean participation ratio at Γ", "per cent of the infrared intensity at Γ, by the Born charges of cell 6"], "by_wavenumber_per_cm": {"0 to 50": [16.8, 0.277, 42.4, 0.33, 3.3], "50 to 100": [25.9, 0.15, 35.2, 0.35, 9.2], "100 to 150": [18.4, 0.079, 12.8, 0.27, 11.9], "150 to 200": [13.6, 0.04, 4.7, 0.16, 7.7], "200 to 250": [2.1, 0.005, 0.1, 0.04, 4.0], "250 to 300": [4.7, 0.014, 0.5, 0.06, 15.1], "300 to 350": [10.4, 0.033, 2.5, 0.13, 29.0], "350 to 400": [7.4, 0.032, 1.7, 0.12, 18.1], "400 to 450": [0.8, 0.004, 0.0, 0.04, 1.8], "500 to 550": [0.1, 0.0, 0.0, 0.02, 0.0]}}, "notes_on_the_results": {"caution": ["Some or all of this glass's cells have partly unmixed, into domains about as wide as a cell. So the values can depend on the cell's size, and needn't be a uniform glass's. "]}, "run_times": ["r²SCAN+rVV10 relaxation, perturbation theory and Allen–Feldman sums in our DFT code, 5 runs (96 to 104 atoms): 2,388 to 3,803 s each on 16 vCPUs (AMD EPYC).", "r²SCAN+rVV10 relaxation, perturbation theory with a field and Allen–Feldman sums in our DFT code (104 atoms): 4,032 s on 16 vCPUs (AMD EPYC)."]}